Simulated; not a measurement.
{"formula": "Ba5Au2In", "space_group": "I4/mcm", "property": "plasma frequency and Fermi velocity", "method": {"name": "r²SCAN", "program": "The DFT code and BoltzTraP2 26.3.1", "known_error": "In our tests on 28 metals, its plasma frequencies missed the measured ones by 13% in the median and were mostly too high, most of all in the magnets Fe and FeSn, at 1.7 and 2.6 times the measured."}, "notes": ["BoltzTraP2 interpolated the bands from 556 irreducible k-points. The sums over the Fermi surface are at 300 K, without spin–orbit coupling. The plasma frequency is Drude's, unscreened. All electrons are taken to have one mean free path λ, which isn't calculated. Correlations that make electrons heavier are left out.", "These are the figures of the magnetic order that is given, and can change much with that order."], "caution": "The crystal's structure or ground state is in some doubt; see the notes after the results.", "values": {"plasma_frequency_eV": 1.65, "rms_fermi_velocity_1e5_m_per_s": 2.17, "resistivity_times_mean_free_path_1e-16_ohm_m2": 42.7, "lowest_plasma_frequency_eV": 1.37, "highest_plasma_frequency_eV": 1.78, "resistivity_times_mean_free_path_along_best_axis_1e-16_ohm_m2": 38.1, "resistivity_times_mean_free_path_along_worst_axis_1e-16_ohm_m2": 55.9, "spin_polarisation_of_current_percent": -7}, "structure": {"cell": {"a": 8.989, "c": 16.004}, "sites": [["Ba", "4c", 0, 0, 0], ["Ba", "16l", 0.1694, 0.6694, 0.1386], ["Au", "8h", 0.3776, 0.8776, 0], ["In", "4a", 0, 0, 0.25]], "relaxed_in": "r²SCAN", "starting_structure": "a calculated one from the Alexandria database"}, "ground_state": {"method": "r²SCAN", "program": "dft", "energy_above_hull_meV_per_atom": 1, "magnetic_order": "ferromagnetic", "kind_of_order_is_decided_in_this_method": false}, "notes_on_the_results": {"notes": ["The plasma frequency is 1.78 eV in the ab plane and 1.37 along c, with a root mean square of 1.65.", "The resistivity times λ is 38.1 × 10⁻¹⁶ Ω m² in the ab plane and 55.9 along c, with a harmonic mean of 42.7.", "The mean plasma frequency is 1.13 eV for the majority spin and 1.21 eV for the minority spin, which add in squares. In these sums the two spins have 0.55 and 0.35 states per eV and atom, with root-mean-square velocities of 1.90 and 2.54 × 10⁵ m/s. With one relaxation time, the current's spin polarisation is 7%, in favour of the minority spin.", "The remaining notes are on the crystal's structure and ground state.", "The magnetic order is undecided, since no order with opposed spins was tried. DFT often gives a metal weak moments that the real one lacks, so this one's may not be real."]}, "run_times": {"this_property": ["r²SCAN single point with band energies, 10 runs (16 atoms, 147 k-points, spin-polarised): from 27 s (bands at 46 k-points) to 3.3 min (bands at 278 k-points) on 16 vCPUs, summing to 18 min.", "BoltzTraP2, band interpolation and Boltzmann transport, 5 runs (16 atoms): from 4 s (20 bands, 20 irreducible k-points) to 7 s (23 bands, 556 irreducible k-points) on 4 vCPUs (AMD EPYC), summing to 24 s.", "Together these used 4.9 vCPU-hours."]}}